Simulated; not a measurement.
{"formula": "Ba3Ho4O9", "space_group": "R32", "property": "lattice thermal conductivity", "of": {"temperature_K": 300}, "method": {"name": "harmonic phonons by finite displacements in r²SCAN", "program": "Our DFT code for the forces and phonopy 4.13 for the interpolation, with our own scripts for the force constants and sums", "known_error": "In our tests of r²SCAN, 11 of 136 crystals with a measured structure had an imaginary mode, and in 7 crystals whose lowest mode was at 20i to 73i cm⁻¹, VASP's lay within 9 cm⁻¹ of it."}, "notes": ["Wavevectors q are in the reciprocal axes of the conventional cell.", "Our tests of these vibrations against measurement had no crystal with a partly filled 4f shell in the core.", "The remaining notes are on the crystal's structure and ground state.", "Ho is calculated as trivalent, with its 4f electrons held in the core, so their moment and levels are left out. Its PAW file is pslibrary's, regenerated with an added f projector that was set by agreement with VASP.", "The gap in r²SCAN is usually too narrow, but the 4f levels that are left out, above all Pr's and Tb's, can really lie inside a wide gap, and make the real one narrower still."], "caution": "Some of these results are doubtful; see the notes after them.", "values": {"conductivity_W_per_m_K": null}, "structure": {"cell": {"a": 6.066, "c": 25.263}, "sites": [["Ba", "3a", 0, 0, 0], ["Ba", "6c", 0, 0, 0.4174], ["Ho", "6c", 0, 0, 0.1568], ["Ho", "6c", 0, 0, 0.2819], ["O", "9d", 0.4393, 0, 0], ["O", "18f", 0.0135, 0.5643, 0.4438]], "relaxed_in": "r²SCAN", "starting_structure": "a calculated one from the Materials Project"}, "ground_state": {"method": "r²SCAN", "program": "our DFT code", "energy_above_hull_meV_per_atom": 24, "magnetic_order_without_4f_moments": "none"}, "notes_on_the_results": {"notes": ["No conductivity was calculated, since the Boltzmann equation needs every phonon to be real.", "There are imaginary modes at 1 of the 4 wavevectors that were calculated. The lowest calculated mode is 11i cm⁻¹ at q = (0, 1/2, 1). It has 93% of its kinetic energy on Ba, and moves the atoms mostly along c. Ba moves furthest. So the crystal would probably distort at 0 K, unless zero-point motion prevents it. Heat can make such a structure stable, which harmonic phonons can't show.", "The remaining notes are on the crystal's structure and ground state.", "The crystal's relaxation began in space group R3 with 16 atoms in the primitive cell, and ended within 0.03 Å of the higher symmetry of space group R32.", "The crystal lies 24 meV per atom above another structure of this formula, one from our own calculations in space group R-3c."]}, "run_times": {"this_property": ["Our DFT code, r²SCAN single point, 19 runs (16 atoms, 4×4×4 k-mesh): 18 to 33 s each on 4 vCPUs (AMD EPYC), summing to 9.2 min.", "Our DFT code, r²SCAN single point, 59 runs (32 atoms, 32 k-points): 14 to 48 s each on 16 vCPUs, summing to 21 min.", "Our DFT code, r²SCAN DFPT permittivity and Born charges with their ground state (16 atoms, 49 k-points, 64-point k-mesh for the field's response in a reduced basis): 2.2 min on 16 vCPUs (AMD EPYC).", "phonopy, phonon spectrum and thermal properties from given force constants (16 atoms): 4 s on 4 vCPUs (AMD EPYC).", "phonopy, phonon density of states from given force constants (16 atoms): 3 s on 4 vCPUs (AMD EPYC).", "Together these used 6.7 vCPU-hours."]}}